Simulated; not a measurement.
{"formula": "TiPdSb", "space_group": "P-62m", "property": "electric field gradients and quadrupole couplings", "method": {"name": "r²SCAN", "program": "our DFT code", "known_error": "In our tests on 74 crystals, none a known magnet or with a U, 83 quadrupole couplings lay typically 10% from the measured ones, but small ones can be far off, and in four salts with nearly degenerate d orbitals Fe's Mössbauer splittings were mostly 1.6 to 3 times too large."}, "notes": ["The gradients are for atoms at rest. Vzz is the tensor's principal value of largest size. A coupling is the size of eQVzz/h, for the isotope's tabulated quadrupole moment Q (Stone, IAEA, INDC(NDS)-0833, 2021). A site's number counts its element's sites in the structure's order.", "Spin–orbit coupling is left out, which can move the gradients at and beside Sb. In our tests it moved some heavy elements' by next to nothing, and Bi's in Bi₂Se₃ by over half.", "The gradient at Pd is what is left of large parts that cancel. In our repeats of gradients over 0.3 × 10²¹ V/m² that passed our other checks, our DFT code's and VASP's sizes differed by over a quarter at 3 of 36 sites of Pd and 12 of 55 of Pt.", "The gradients are those of the magnetic state, whose order, uneven filling of the orbitals or slight distortion can give a site a gradient or an asymmetry that the structure's symmetry forbids. Where it makes a site's atoms differ, the largest is given. An NQR line leaves out the hyperfine field of that order, which would split it.", "The remaining notes are on the crystal's structure and ground state.", "r²SCAN can give a metal moments that are too large, or that the real one lacks, and can choose the wrong order."], "caution": "Some of these results are doubtful; see the notes after them.", "values": {"sites": {"Ti": {"Vzz_1e21_V_per_m2": 1.33, "asymmetry": 0.17, "isotope": "49Ti", "quadrupole_coupling_size_MHz": 7.96, "highest_NQR_line_MHz": 1.7}, "Pd": {"Vzz_1e21_V_per_m2": -0.73, "asymmetry": 0.97, "isotope": "105Pd", "quadrupole_coupling_size_MHz": 11.7, "highest_NQR_line_MHz": 3.11}, "Sb1": {"Vzz_1e21_V_per_m2": 1.33, "asymmetry": 0.0, "Vzz_axis": "along c", "isotope": "121Sb", "quadrupole_coupling_size_MHz": 17.5, "highest_NQR_line_MHz": 5.25}, "Sb2": {"Vzz_1e21_V_per_m2": -7.51, "asymmetry": 0.0, "Vzz_axis": "along c", "isotope": "121Sb", "quadrupole_coupling_size_MHz": 98.6, "highest_NQR_line_MHz": 29.6}}}, "structure": {"cell": {"a": 6.813, "c": 4.136}, "sites": [["Ti", "3f", 0.4217, 0, 0], ["Pd", "3g", 0.7485, 0, 0.5], ["Sb", "1a", 0, 0, 0], ["Sb", "2d", "1/3", "2/3", 0.5]], "relaxed_in": "r²SCAN", "starting_structure": "a guess, made by putting other elements into a known structure and scaling its cell"}, "ground_state": {"method": "r²SCAN", "program": "our DFT code", "energy_above_hull_meV_per_atom": 65, "magnetic_order": "antiferromagnetic"}, "notes_on_the_results": {"notes": ["By Löwdin's projections, Sb1's p orbital along the axis of Vzz holds 1.26 electrons, and the two across it 1.27 each on average; Sb2's p orbital along the axis of Vzz holds 1.34 electrons, and the two across it 1.26 each on average. These counts move charge from anions to cations, so they compare only between sites with like neighbours, and to about 0.03 electron. In our tests an imbalance of under 0.2 electron followed the gradient poorly.", "At Ti and Pd, a coarser mesh of k-points may change the gradient by up to a quarter, or by 0.04 × 10²¹ V/m² where it is small.", "Where the asymmetry is near 1, Vzz's sign and axis say little.", "The remaining notes are on the crystal's structure and ground state.", "The ground state's bands, in r²SCAN, touch or overlap only slightly, and that functional can close a real gap."]}, "run_times": {"this_property": ["Our DFT code, r²SCAN single point with electric field gradients, 2 runs (18 atoms, spin-polarised): 47 s (384 k-points) and 70 s (800 k-points) on 16 vCPUs (AMD EPYC).", "Our DFT code, r²SCAN single point (18 atoms, 384 k-points, spin-polarised): 57 s on 16 vCPUs (AMD EPYC).", "Together these used 46 vCPU-minutes."]}}